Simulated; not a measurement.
{"title": "The residual resistivity of Pt2Al3 (space group P-3m1) with a long-range order of 0.00", "composition, at.%": {"Al": 60.0, "Pt": 40.0}, "the perfect crystal": "Pt2Al3 (space group P-3m1), P-3m1 (164)", "series": ["The residual resistivity of Pt2Al3 (space group P-3m1) as it loses its order", "The residual resistivity of aluminides with a long-range order of about 0"], "method": "The Kubo–Greenwood formula, summed by our own script on the levels and velocities of plane-wave PAW DFT in VASP 6.6.1, in r²SCAN, PBEsol and LDA, all on structures that PBEsol relaxed at 400 eV on 2×2×2 k-points. Each method has one self-consistent run on each cell, on 8 other inequivalent k-points, at 400 eV, with a Gaussian smearing of 0.1 eV and the PBE PAW datasets Al and Pt. The runs have no spin, and no moments were tried. A periodic cell conducts perfectly by itself, so each one's conductivity, as a mean over directions, was summed with an added scattering rate η of 0.1 to 0.5 eV (a Lorentzian's half width), and fitted to 1/(ρ + aη) + cη. The result is the cells' mean ρ, and the extrapolation is our own. The atoms are at rest, so it leaves out phonons, as well as grain boundaries, surfaces, spin–orbit coupling and localisation beyond the cell.", "structures found by": "Three supercells of different shapes each had 120 Al and 80 Pt sites. In each, 48 random atoms of each element swapped places. The long-range order is 1 less the shares of each element's sites that hold the other, so that 0 is random. Each cell was shaken and relaxed on the learned potential PET-MAD, and PBEsol then relaxed its atoms and its cell. The disorder is frozen in, and wasn't annealed. We didn't calculate whether the crystal would hold so much, or would hold it in this form, so a real film may instead have other defects, clusters or a second phase.", "our tests": "We compared about 680 of our results with about 3 defects for each 100 sites, in PBEsol, with the dilute limit by another method and program, which they needn't match exactly. In hosts with ample carriers, about 530 defects with no spin gave a median of 0.99 times that limit, with four fifths between 0.78 and 1.22 times, and all between 0.3 and 2.5. Another 70 weak scatterers, whose limit is under 5 µΩ·cm, gave 0.8 to 2.3 times, and 34 that were run with spin 0.2 to 1.9. In semimetals and other hosts with few carriers, 46 gave 0.1 to 3.3 times. That leaves out the cases that we call unresolved and ten whose guests lay in another place, and no larger amount was compared. The functionals share these errors, so their spread is no bound on them.", "lab check": "This method narrowly passed its lab check on crystals. r²SCAN (or PBEsol, for three with moments) was off by a factor of 1.32 on average, where our limit for passing is 1.35, against the measured residual resistivities of 21 crystals with 2 to 26% of vacancies or solutes. It gave 0.6 to 1.3 times the measured value, but 3.5 times for one nitride whose perfect crystal is unstable. It put in the right order all ten pairs that differ only in amount, and whose measured values differ by over 20%. None had interstitials or exchanged atoms, and none was of NiAl, TiN, Ru, Mo, Rh or Ir.", "doubts": ["Some of these results are doubtful; see the notes after them."], "results": {"r²SCAN": {"the residual resistivity, in µΩ·cm": 164, "the same from each cell alone, µΩ·cm": [153, 158, 182], "the same from η of 0.2 to 0.6 eV, µΩ·cm": 165, "states at the Fermi level, per eV and atom": 0.27, "the perfect crystal's states there": 0.16, "energy over the perfect crystal, eV per atom": 0.343}, "PBEsol": {"the residual resistivity, in µΩ·cm": 156, "the same from each cell alone, µΩ·cm": [146, 149, 173], "the same from η of 0.2 to 0.6 eV, µΩ·cm": 157, "states at the Fermi level, per eV and atom": 0.29, "the perfect crystal's states there": 0.16, "energy over the perfect crystal, eV per atom": 0.306}, "LDA": {"the residual resistivity, in µΩ·cm": 155, "the same from each cell alone, µΩ·cm": [146, 148, 172], "the same from η of 0.2 to 0.6 eV, µΩ·cm": 156, "states at the Fermi level, per eV and atom": 0.29, "the perfect crystal's states there": 0.16, "energy over the perfect crystal, eV per atom": 0.312}}, "the methods' range, as % of their mean": 6, "each element's rough share of the states at the Fermi level within the atoms' spheres, in r²SCAN, %": {"Al": 22, "Pt": 78}, "the relaxed cells, in PBEsol": {"density, g/cm³": 9.68, "the perfect crystal's density, g/cm³": 9.86, "swelling over the perfect crystal with as many sites, % by volume (unsure by 0.5 points or more)": 1.8, "the largest principal strain of any cell against the perfect crystal, at equal volumes, % (unsure by up to 2 points)": 4.0, "rms move of the atoms from their sites, Å": 1.14, "shortest and typical distance from an atom of the first element to the nearest of the second, Å": {"Pt–Pt": [2.63, 2.8], "Pt–Al": [2.36, 2.47], "Al–Al": [2.55, 2.72]}}, "the first cell": {"vectors, Å": [[4.229, -7.355, 10.498], [-12.659, -7.549, -0.148], [6.043, -11.04, -10.382]], "atoms, Å": [["Al", -0.11, -22.79, -0.57], ["Al", 1.69, -18.85, 2.64], ["Al", -1.91, -13.91, -8.51], ["Al", -0.27, -20.2, 1.1], ["Al", -2.57, -13.69, -5.98], ["Al", -2.33, -18.7, -4.12], ["Al", 0.27, -17.35, -3.7], ["Al", -2.14, -18.44, -0.14], ["Al", -1.64, -15.62, 0.68], ["Al", -5.0, -15.0, -5.08], ["Al", -4.54, -12.85, -2.29], ["Al", -2.16, -13.98, -3.44], ["Al", -5.11, -12.29, -5.02], ["Al", -4.39, -14.92, 0.31], ["Al", -4.39, -12.44, 3.21], ["Al", -3.8, -11.78, 0.31], ["Al", -2.2, -13.73, 4.38], ["Al", -2.06, -12.89, 7.25], ["Al", -1.93, -18.47, 3.19], ["Al", -6.98, -8.25, -2.36], ["Al", -4.46, -10.18, -2.52], ["Al", -1.47, -16.19, 5.67], ["Al", -4.72, -8.64, 0.16], ["Al", -6.26, -10.97, -0.54], ["Al", -5.38, -8.46, 3.4], ["Al", -0.27, -19.91, -1.88], ["Al", -3.91, -10.26, 6.88], ["Al", 1.92, -20.98, -0.66], ["Al", -8.33, -7.6, 2.28], ["Al", -7.76, -5.31, 0.62], ["Al", 1.87, -18.06, 0.02], ["Al", 0.51, -15.22, 2.94], ["Al", 6.12, -18.44, 0.64], ["Al", -1.41, -10.36, -5.84], ["Al", 1.28, -11.1, -2.51], ["Al", 1.13, -13.82, -3.4], ["Al", 1.93, -13.51, -0.85], ["Al", -0.52, -15.06, -1.74], ["Al", -0.64, -12.67, 0.56], ["Al", -3.05, -6.67, -0.72], ["Al", -2.92, -8.56, -4.49], ["Al", -1.85, -11.51, -1.87], ["Al", -2.44, -8.78, 3.3], ["Al", 0.55, -10.44, 1.88], ["Al", -1.23, -8.37, 0.83], ["Al", 1.56, -11.3, 4.31], ["Al", -1.68, -11.02, 4.49], ["Al", 4.63, -19.39, -1.96], ["Al", -0.23, -10.31, 6.78], ["Al", 0.23, -10.14, 9.76], ["Al", -4.84, -4.75, 0.83], ["Al", -2.33, -6.1, 4.22], ["Al", 2.11, -16.16, -1.91], ["Al", 4.13, -17.24, -3.42], ["Al", 0.22, -11.8, -7.48], ["Al", 1.58, -13.9, -6.15], ["Al", 5.67, -15.55, 3.34], ["Al", 5.54, -10.68, -8.58], ["Al", 3.73, -9.67, -6.51], ["Al", 3.87, -14.23, -3.61], ["Al", 4.02, -11.91, -2.01], ["Al", 6.11, -13.03, -3.01], ["Al", 3.09, -11.94, -4.78], ["Al", 6.43, -13.73, -0.41], ["Al", 3.38, -15.48, 1.03], ["Al", 3.96, -12.93, 3.36], ["Al", 4.21, -12.68, 0.7], ["Al", 1.4, -9.83, -5.02], ["Al", 0.32, -8.12, -1.95], ["Al", 2.59, -7.55, -3.71], ["Al", 3.37, -9.1, -1.1], ["Al", 3.86, -10.0, 1.59], ["Al", 3.85, -9.88, 4.89], ["Al", 3.63, -8.67, 8.32], ["Al", 5.33, -10.73, 7.34], ["Al", 1.18, -7.95, 6.26], ["Al", -11.56, -9.26, 0.18], ["Al", -0.27, -7.73, -4.91], ["Al", -1.55, -4.23, -1.6], ["Al", 3.63, -12.42, 6.1], ["Al", 1.94, -5.7, -0.22], ["Al", 0.58, -4.52, 3.5], ["Al", -0.15, -4.18, 0.73], ["Al", 0.19, -7.71, 3.72], ["Al", 6.4, -16.65, -1.59], ["Al", 6.21, -15.66, -4.14], ["Al", -2.4, -3.99, 2.32], ["Al", 3.62, -12.18, -7.44], ["Al", 5.64, -13.23, -5.55], ["Al", 8.12, -14.96, 1.37], ["Al", -2.51, -21.18, 2.55], ["Al", -6.81, -18.04, -4.87], ["Al", -6.86, -16.24, -2.43], ["Al", -4.6, -17.3, -3.32], ["Al", -7.63, -15.45, -4.89], ["Al", -5.01, -17.56, -0.77], ["Al", -6.07, -18.22, 1.65], ["Al", -4.46, -16.63, 3.66], ["Al", -6.29, -18.6, 4.52], ["Al", -4.59, -17.58, 6.84], ["Al", -6.5, -15.99, 5.63], ["Al", -9.09, -10.19, -0.8], ["Al", -8.82, -12.65, -2.36], ["Al", -8.24, -12.72, -5.05], ["Al", -6.68, -13.89, -0.98], ["Al", 3.75, -7.27, 0.95], ["Al", -6.62, -13.67, 1.82], ["Al", 3.85, -7.12, 3.83], ["Al", -2.46, -23.29, -1.85], ["Al", -5.51, -14.07, 7.26], ["Al", -8.05, -13.21, 5.97], ["Al", -9.45, -7.33, -0.55], ["Al", -4.59, -20.12, -7.36], ["Al", -8.02, -10.33, 1.8], ["Al", -6.52, -11.2, 4.6], ["Al", -3.83, -22.0, -5.01], ["Al", -4.23, -19.76, -2.1], ["Al", -2.42, -21.04, -0.46], ["Al", -4.41, -15.26, -8.05], ["Al", -4.24, -17.51, -6.22], ["Pt", -2.84, -16.5, -1.63], ["Pt", -2.87, -16.17, -4.59], ["Pt", -0.1, -17.47, -1.31], ["Pt", -1.95, -15.89, 3.22], ["Pt", -0.23, -17.73, 1.52], ["Pt", 0.21, -17.49, 4.31], ["Pt", -2.52, -13.73, -0.99], ["Pt", -2.74, -13.52, 1.8], ["Pt", -3.86, -15.45, 5.79], ["Pt", -4.15, -12.59, 8.78], ["Pt", -4.03, -12.67, 5.76], ["Pt", -5.86, -6.35, -0.87], ["Pt", -8.33, -9.31, 4.15], ["Pt", -7.25, -8.67, 0.11], ["Pt", -4.1, -10.27, 4.36], ["Pt", -6.34, -11.72, 7.18], ["Pt", -0.08, -20.16, -4.33], ["Pt", -2.17, -15.99, -7.33], ["Pt", -6.1, -6.72, 1.84], ["Pt", -0.78, -17.82, -5.86], ["Pt", 0.91, -15.45, 0.33], ["Pt", -0.43, -15.02, -5.01], ["Pt", 0.35, -12.09, -4.96], ["Pt", -0.28, -12.53, 3.01], ["Pt", 2.09, -13.46, 1.8], ["Pt", 2.01, -13.9, 4.6], ["Pt", -4.58, -7.69, -2.92], ["Pt", 0.34, -12.2, 8.39], ["Pt", -1.76, -6.76, -3.03], ["Pt", -0.17, -12.64, 5.75], ["Pt", -2.87, -11.67, -4.12], ["Pt", -2.62, -9.15, -1.19], ["Pt", -0.71, -9.8, -3.49], ["Pt", -0.17, -10.36, -0.52], ["Pt", -1.32, -8.38, 5.64], ["Pt", -3.43, -7.17, 1.75], ["Pt", 1.55, -16.16, -7.05], ["Pt", -0.94, -6.07, 2.18], ["Pt", -3.94, -7.6, 5.4], ["Pt", 2.28, -15.87, -4.41], ["Pt", 4.06, -17.23, -0.86], ["Pt", -2.06, -10.69, 8.64], ["Pt", 1.84, -13.39, -8.64], ["Pt", 3.65, -19.66, 0.68], ["Pt", 1.1, -8.11, 8.78], ["Pt", 5.78, -15.87, 0.88], ["Pt", 6.16, -13.15, 2.13], ["Pt", 5.78, -13.46, 5.01], ["Pt", 3.67, -9.8, -3.51], ["Pt", 2.43, -11.18, -0.14], ["Pt", 2.23, -9.09, 3.24], ["Pt", 1.51, -8.27, 0.34], ["Pt", 2.33, -10.3, 6.77], ["Pt", 1.33, -5.78, -2.65], ["Pt", -0.54, -6.25, -0.53], ["Pt", 1.9, -6.37, 2.35], ["Pt", 2.04, -5.85, 5.08], ["Pt", 2.82, -6.39, 7.64], ["Pt", 8.26, -17.1, 0.11], ["Pt", 5.77, -13.35, -7.92], ["Pt", -1.55, -2.23, 0.03], ["Pt", 7.81, -14.73, -2.38], ["Pt", -4.21, -19.27, 3.16], ["Pt", -4.36, -19.81, 0.39], ["Pt", -7.07, -16.47, 3.17], ["Pt", -3.64, -17.11, 1.34], ["Pt", -6.9, -16.14, 0.16], ["Pt", -6.44, -16.24, 8.23], ["Pt", 8.03, -14.47, 3.8], ["Pt", -6.6, -13.75, -3.45], ["Pt", -8.56, -12.14, 3.38], ["Pt", -8.26, -12.41, 0.2], ["Pt", -6.31, -13.85, 4.28], ["Pt", -10.49, -11.19, 1.39], ["Pt", -4.6, -17.9, -8.72], ["Pt", -2.37, -21.0, -3.06], ["Pt", -4.83, -19.56, -4.74], ["Pt", -7.93, -14.45, 9.68], ["Pt", -6.43, -16.38, -6.86], ["Pt", -2.08, -23.12, 0.81]]}, "notes_on_the_results": {"doubts": ["In the relaxation up to 71% of a cell's atoms on sites moved by over 0.6 Å, so the lattice has partly rebuilt itself, and the name says only how it began.", "A cell changed its shape by 4%, which a film's surroundings might not allow.", "A relaxation stopped early, with forces of up to 0.21 eV/Å and pressures of up to 0.2 GPa."]}, "run_times": ["relaxations with the learned potential PET-MAD, and not DFT, 4 runs (200 atoms): 42 to 2,009 s each on 4 vCPUs (AMD EPYC).", "PBEsol relaxation, in VASP, 11 runs (200 atoms): 512 to 4,151 s each on 32 vCPUs (AMD EPYC, Intel Xeon).", "r²SCAN single point with optical matrix elements, in VASP, 6 runs (200 atoms): 1,316 to 2,332 s each on 32 vCPUs (AMD EPYC).", "PBEsol single point with optical matrix elements, in VASP, 6 runs (200 atoms): 607 to 1,706 s each on 32 vCPUs (AMD EPYC, Intel Xeon).", "LDA single point with optical matrix elements, in VASP, 6 runs (200 atoms): 803 to 1,881 s each on 32 vCPUs (AMD EPYC, Intel Xeon)."]}